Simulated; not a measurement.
{"material": "amorphous SiO₂/largely crystalline HfO₂ with an oxide layer of 75% Ag and 25% Mo", "family": "dipole layers between amorphous silica and largely crystalline hafnia", "design": {"dopant": "Mo", "codopant": "Ag", "share": 75}, "added_cations_1e14_per_cm2": {"Ag": 5.44, "Mo": 1.81}, "method": "Learned potentials made this structure. NEP89 quenched the two films, and PET-MAD relaxed them, and then, with every mass set to 25 u, melted the middle of the stack at 5000 K, held it at 3200 K for 4.5 ps, cooled it to 1400 K in 9 ps and then to 100 K, and relaxed it. r²SCAN at 500 eV (PAW, Γ point, dipole correction) then relaxed it for up to 12 steps, towards 0.12 eV/Å. Atoms tagged 0 stayed where the potentials put them, and those tagged 2 moved as one body. The undoped stacks' and crystalline oxides' values were calculated beforehand in the DFT code, with the same PAW files. A threshold shift is the vacuum step of a blank, which is the same stack with a layer of HfO₂, less this stack's.", "check_against_measurements": "This method missed its check: for six elements, differences between mean shifts were 0.32 V off, where 0.25 was allowed and predicting no change gives 0.44. That supports a large change's direction, and not its size. The other quantities are unchecked. No measured shift was compared for Ag. No measured shift was compared for Mo.", "limits": "There is no silicon channel, gate metal or fixed charge, and the layer was put at the interface by hand. The potentials have no explicit long-range electrostatics. PET-MAD's energies favour large dipoles more than r²SCAN's do, so it probably exaggerates differences between layers. The slab's free faces can set its gap. The melt's height is fixed by an assumed volume for each oxide, which the added thickness mostly repeats.", "note": "This is one small glass. Its step scatters from glass to glass by 0.6 to 1.2 V, depending on the layer, so only the mean of many is a prediction. A state's shares are as the DFT code divides it among the atoms, and another division would give other shares.", "zero_of_the_shifts": "The blank only adds HfO₂ to HfO₂, which should shift nothing, yet its vacuum step lies 0.26 ± 0.05 V from that of the stack with no layer, for an unknown cause. So the zero of these shifts is unsure by about that much, and those from the blank were mostly more negative than the measured ones.", "threshold_shift_of_all_cells_V": {"mean": -0.892, "standard_error": 0.084, "cells": 124, "mean_from_the_stack_with_no_layer": -0.617}, "r2SCAN": {"vacuum_step_hafnia_less_silica_eV": -0.615, "slab_gap_eV": 1.948, "highest_filled_state_shares": {"O": 0.39, "Si": 0.0, "Hf": 0.03, "Mo": 0.01, "Ag": 0.57}, "lowest_empty_state_shares": {"O": 0.34, "Si": 0.01, "Hf": 0.03, "Mo": 0.12, "Ag": 0.5}, "threshold_shift_V": -0.353, "largest_force_left_eV_per_angstrom": 0.091, "dopants": {"Ag": {"effective_coordination_number": 3.84, "oxygen_bond_angstrom": 2.37, "share_of_its_oxygens_on_Si": 0.26, "share_of_its_oxygens_on_Hf": 0.68}, "Mo": {"effective_coordination_number": 4.33, "oxygen_bond_angstrom": 1.812, "share_of_its_oxygens_on_Si": 0.11, "share_of_its_oxygens_on_Hf": 0.56}}, "Si_O_Si_bridges": 46, "oxygens_on_one_Si": 4, "O_O_bonds": 0}, "structure_from_the_learned_potentials": {"cell_angstrom": [10.5, 10.5, 29.0], "elements": "O O O Si O O Si O O Si Si Si O O Si Si O Si O Si O Si Si Si O O Si O Si O O O Si Si O O Si O O Si O O Si O O O O O O O O O O Si O Si Si O O Si O O O O O O O O Si O O O O Hf Hf O O O O O O O O Hf Hf O O Hf O O O Hf O O O O Hf Hf O O O O Hf O Hf O O O Hf O Hf Hf O O O O O Hf Hf Hf O O O Hf Hf O O Hf O Hf O O O Hf O Hf O O O O Hf O Hf O O Mo Ag Ag O Ag Ag O Ag O O Ag O O Mo O O", "tags": "01101111001111000100001000001101110101111011110100001100111001111000101021211221222121121211111111222211122221221211122112212211122222112112221111111111111111111", "positions_angstrom": [[9.99, 1.163, 5.372], [7.19, 0.959, 11.018], [3.941, 7.705, 13.891], [6.334, 0.602, 7.162], [10.355, 8.43, 9.304], [7.126, 5.043, 12.395], [8.047, 3.876, 11.805], [3.134, 9.476, 9.85], [8.33, 4.993, 7.865], [7.31, 4.896, 9.129], [0.334, 1.745, 9.239], [4.473, 8.581, 9.931], [8.371, 9.278, 10.606], [0.288, 2.881, 10.374], [10.016, 8.405, 7.753], [2.273, 7.023, 6.982], [2.165, 5.665, 6.084], [7.408, 6.532, 11.796], [5.89, 4.426, 8.448], [10.462, 2.546, 6.161], [2.137, 4.033, 8.154], [7.879, 7.685, 5.939], [3.246, 4.376, 11.924], [8.198, 4.75, 6.248], [9.816, 9.944, 7.252], [5.176, 10.099, 6.61], [4.969, 8.501, 6.832], [7.59, 0.715, 6.144], [6.934, 1.235, 12.578], [7.262, 6.25, 10.125], [8.616, 7.689, 7.377], [3.445, 1.484, 14.46], [0.441, 4.242, 11.203], [9.922, 9.665, 10.246], [2.608, 6.528, 8.507], [3.859, 2.952, 12.244], [9.007, 10.452, 5.927], [9.586, 4.371, 12.054], [3.338, 4.702, 10.34], [7.066, 10.152, 10.102], [1.646, 4.329, 12.299], [3.49, 7.952, 6.388], [4.531, 7.032, 12.558], [8.798, 7.086, 12.381], [9.712, 0.644, 9.627], [5.382, 1.034, 12.838], [8.546, 9.016, 5.175], [7.804, 3.73, 10.191], [6.987, 0.029, 8.527], [0.841, 7.789, 7.032], [8.214, 6.169, 5.405], [1.482, 3.083, 5.801], [4.077, 7.46, 11.044], [3.842, 1.492, 12.917], [6.249, 7.796, 6.094], [5.566, 3.624, 7.05], [2.222, 5.184, 9.287], [6.156, 7.333, 12.521], [1.778, 1.042, 9.493], [2.477, 4.132, 6.569], [10.492, 2.224, 7.744], [7.694, 2.638, 12.755], [1.502, 1.534, 16.273], [5.734, 9.381, 10.559], [4.101, 5.472, 12.715], [5.664, 2.043, 7.362], [4.088, 3.887, 6.421], [4.992, 8.235, 8.421], [2.163, 10.474, 10.667], [6.736, 4.058, 6.001], [0.805, 5.37, 10.08], [9.41, 3.754, 5.818], [3.566, 0.364, 21.811], [8.748, 0.181, 19.585], [2.154, 5.621, 22.296], [2.517, 5.631, 20.211], [2.216, 9.077, 20.202], [8.775, 2.122, 23.775], [8.777, 9.118, 23.777], [7.611, 0.471, 17.961], [1.039, 0.372, 22.01], [6.29, 3.873, 22.011], [0.717, 9.122, 23.822], [6.061, 5.545, 17.84], [10.07, 0.371, 23.403], [7.524, 4.016, 18.103], [1.423, 6.494, 15.482], [2.155, 9.121, 22.296], [6.755, 1.981, 16.166], [8.776, 5.623, 23.778], [5.054, 2.177, 19.946], [8.838, 4.076, 19.639], [2.436, 2.127, 20.115], [5.524, 10.246, 15.544], [10.169, 3.121, 18.584], [2.403, 3.827, 18.119], [3.545, 7.405, 19.71], [3.645, 0.569, 16.224], [8.818, 7.366, 21.818], [3.525, 9.119, 23.769], [8.818, 0.366, 21.82], [0.716, 2.122, 23.824], [1.182, 9.25, 18.49], [2.502, 7.674, 17.948], [1.324, 2.182, 18.383], [6.291, 0.374, 22.01], [3.565, 3.868, 21.813], [1.037, 3.871, 22.008], [4.818, 7.371, 23.397], [9.899, 8.686, 19.121], [7.406, 9.122, 22.303], [2.153, 2.122, 22.295], [4.716, 9.096, 19.578], [5.964, 2.121, 23.824], [4.891, 5.916, 19.369], [9.21, 1.151, 15.762], [4.888, 0.901, 17.801], [4.818, 0.37, 23.396], [10.07, 3.87, 23.402], [6.412, 2.24, 18.343], [0.266, 9.373, 16.551], [1.04, 7.37, 22.01], [6.291, 7.373, 22.012], [3.716, 3.982, 19.59], [4.818, 3.871, 23.397], [5.965, 5.621, 23.825], [7.49, 5.599, 20.241], [3.135, 7.397, 15.783], [4.9, 6.502, 16.459], [7.405, 2.122, 22.302], [3.523, 2.119, 23.766], [3.525, 5.622, 23.767], [0.718, 5.62, 23.822], [10.07, 7.37, 23.402], [0.133, 0.541, 18.979], [8.589, 7.242, 19.652], [3.567, 7.367, 21.811], [7.829, 2.079, 20.038], [7.636, 9.097, 20.215], [8.815, 3.87, 21.82], [7.406, 5.622, 22.304], [5.965, 9.123, 23.824], [3.958, 0.466, 19.676], [7.61, 0.296, 13.75], [7.593, 6.942, 17.871], [0.253, 0.378, 15.58], [10.407, 6.459, 13.934], [6.263, 8.853, 18.012], [0.402, 10.441, 13.92], [0.843, 5.651, 17.564], [9.38, 8.978, 13.24], [2.905, 0.554, 11.97], [9.383, 7.394, 16.444], [0.742, 9.801, 11.205], [9.911, 5.772, 19.285], [6.364, 7.708, 15.061], [2.55, 0.324, 18.146], [5.043, 3.782, 17.951], [7.212, 0.337, 15.625], [2.895, 9.35, 15.856], [7.943, 9.206, 15.96]]}, "structure_after_r2SCAN": {"cell_angstrom": [10.5, 10.5, 29.0], "elements": "O O O Si O O Si O O Si Si Si O O Si Si O Si O Si O Si Si Si O O Si O Si O O O Si Si O O Si O O Si O O Si O O O O O O O O O O Si O Si Si O O Si O O O O O O O O Si O O O O Hf Hf O O O O O O O O Hf Hf O O Hf O O O Hf O O O O Hf Hf O O O O Hf O Hf O O O Hf O Hf Hf O O O O O Hf Hf Hf O O O Hf Hf O O Hf O Hf O O O Hf O Hf O O O O Hf O Hf O O Mo Ag Ag O Ag Ag O Ag O O Ag O O Mo O O", "tags": "01101111001111000100001000001101110101111011110100001100111001111000101021211221222121121211111111222211122221221211122112212211122222112112221111111111111111111", "positions_angstrom": [[9.99, 1.163, 5.372], [7.14, 0.999, 10.975], [3.843, 7.758, 13.724], [6.334, 0.602, 7.162], [10.295, 8.402, 9.31], [7.157, 5.054, 12.381], [8.062, 3.869, 11.805], [3.097, 9.419, 9.801], [8.33, 4.993, 7.865], [7.31, 4.896, 9.129], [0.318, 1.712, 9.227], [4.459, 8.574, 9.911], [8.326, 9.296, 10.618], [0.31, 2.838, 10.366], [10.016, 8.405, 7.753], [2.273, 7.023, 6.982], [2.165, 5.665, 6.084], [7.384, 6.526, 11.742], [5.89, 4.426, 8.448], [10.462, 2.546, 6.161], [2.137, 4.033, 8.154], [7.879, 7.685, 5.939], [3.28, 4.377, 11.859], [8.198, 4.75, 6.248], [9.816, 9.944, 7.252], [5.176, 10.099, 6.61], [4.969, 8.501, 6.832], [7.59, 0.715, 6.144], [6.868, 1.255, 12.535], [7.215, 6.254, 10.088], [8.616, 7.689, 7.377], [3.275, 1.674, 14.246], [0.463, 4.191, 11.205], [9.886, 9.646, 10.255], [2.608, 6.528, 8.507], [3.935, 2.943, 11.991], [9.007, 10.452, 5.927], [9.613, 4.315, 12.065], [3.355, 4.778, 10.301], [7.03, 10.168, 10.102], [1.695, 4.264, 12.263], [3.49, 7.952, 6.388], [4.514, 7.015, 12.485], [8.799, 7.103, 12.227], [9.688, 0.625, 9.628], [5.315, 1.039, 12.783], [8.546, 9.016, 5.175], [7.828, 3.748, 10.188], [6.987, 0.029, 8.527], [0.841, 7.789, 7.032], [8.214, 6.169, 5.405], [1.482, 3.083, 5.801], [4.093, 7.401, 10.96], [3.797, 1.541, 12.755], [6.249, 7.796, 6.094], [5.566, 3.624, 7.05], [2.203, 5.191, 9.278], [6.14, 7.32, 12.479], [1.746, 0.975, 9.414], [2.477, 4.132, 6.569], [10.492, 2.224, 7.744], [7.651, 2.641, 12.742], [1.172, 1.726, 15.893], [5.688, 9.41, 10.554], [4.126, 5.448, 12.695], [5.664, 2.043, 7.362], [4.088, 3.887, 6.421], [4.992, 8.235, 8.421], [2.126, 10.424, 10.602], [6.736, 4.058, 6.001], [0.79, 5.337, 10.084], [9.41, 3.754, 5.818], [3.042, 0.494, 21.443], [8.322, 0.315, 19.248], [1.629, 5.751, 21.928], [1.966, 5.762, 19.841], [1.666, 9.176, 19.833], [8.25, 2.252, 23.407], [8.252, 9.248, 23.408], [7.172, 0.624, 17.638], [0.514, 0.501, 21.642], [5.765, 4.002, 21.643], [0.192, 9.252, 23.454], [5.73, 5.683, 17.781], [9.546, 0.5, 23.035], [7.138, 4.128, 17.77], [1.257, 6.478, 15.177], [1.63, 9.251, 21.928], [6.292, 2.108, 15.901], [8.251, 5.752, 23.41], [4.572, 2.322, 19.652], [8.422, 4.2, 19.305], [1.941, 2.242, 19.757], [5.22, 10.269, 15.375], [9.757, 3.254, 18.281], [1.986, 3.939, 17.747], [3.035, 7.518, 19.364], [3.318, 0.652, 15.938], [8.293, 7.495, 21.45], [3.0, 9.249, 23.401], [8.294, 0.496, 21.452], [0.192, 2.252, 23.456], [0.738, 9.396, 18.075], [2.05, 7.808, 17.586], [0.896, 2.311, 17.995], [5.766, 0.503, 21.642], [3.04, 3.998, 21.444], [0.512, 4.001, 21.64], [4.293, 7.501, 23.029], [9.42, 8.841, 18.639], [6.882, 9.252, 21.935], [1.628, 2.252, 21.927], [4.2, 9.224, 19.29], [5.44, 2.251, 23.456], [4.376, 6.017, 19.191], [8.861, 1.387, 15.622], [4.487, 1.004, 17.545], [4.293, 0.5, 23.028], [9.546, 4.0, 23.034], [5.95, 2.401, 18.045], [-0.021, 9.57, 16.075], [0.515, 7.5, 21.642], [5.767, 7.502, 21.644], [3.236, 4.132, 19.265], [4.293, 4.001, 23.029], [5.44, 5.75, 23.457], [6.968, 5.75, 19.802], [2.885, 7.486, 15.547], [4.574, 6.684, 16.378], [6.88, 2.252, 21.934], [2.998, 2.249, 23.398], [3.0, 5.752, 23.399], [0.193, 5.75, 23.454], [9.546, 7.5, 23.034], [-0.311, 0.672, 18.602], [8.193, 7.403, 19.295], [3.042, 7.497, 21.443], [7.363, 2.208, 19.697], [7.188, 9.233, 19.844], [8.291, 3.999, 21.452], [6.881, 5.752, 21.936], [5.44, 9.253, 23.456], [3.479, 0.616, 19.362], [7.461, 0.271, 13.689], [7.229, 7.088, 17.523], [-0.13, 0.638, 15.206], [10.259, 6.558, 13.742], [5.727, 8.894, 17.742], [-0.101, 10.867, 13.506], [0.405, 5.769, 17.247], [8.977, 9.017, 13.279], [2.88, 0.549, 11.866], [9.026, 7.502, 16.056], [0.731, 9.749, 11.173], [9.49, 5.9, 19.016], [6.226, 7.716, 14.974], [2.122, 0.448, 17.788], [4.639, 3.962, 17.706], [6.875, 0.435, 15.552], [2.618, 9.44, 15.502], [7.662, 9.343, 15.897]]}, "run_times": ["melt and quench of 2 cells with the learned potential PET-MAD, 64 runs (161 atoms): 1,907 to 6,423 s each on 4 vCPUs (AMD EPYC, Intel Xeon).", "r²SCAN relaxation, 124 runs (161 atoms): 119 to 1,151 s each on 16 vCPUs (AMD EPYC, Intel Xeon).", "HSE06 single point, 4 runs (161 atoms): 482 to 932 s each on 16 vCPUs (AMD EPYC, Intel Xeon)."]}